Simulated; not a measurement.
{"formula": "Cu2GaAlSe2S2", "space_group": "C2", "property": "point defect", "of": {"defect": "N on Se's site"}, "method": {"name": "DD-RSH-CAM supercell at one k-point, with the atoms held where r²SCAN left them after a search in PBEsol, and corrected for its size", "program": "VASP 6.6.1, with our DFT code for the band gap and the permittivities, and pydefect 0.10.1 for the correction", "known_error": "Four deep acceptors' levels were 0.4 to 1.2 eV deeper than measured."}, "notes": ["Charges from +1 to −1 were calculated, in a supercell of 48 atoms whose images lie 10.2 Å apart. There, at one mean-value k-point, away from Γ, VASP relaxed eight defect structures with PBEsol, and then, with r²SCAN, the best at each charge that the defect held. A relaxation stops, often at its first step in the second functional, once it is predicted to gain under 4 meV more in the first or 8 meV in the second, and that gain is counted. One that runs out of steps may have up to 50 meV left. The size correction (after Kumagai and Oba) uses a static permittivity of 9.2 to 9.9 by axis.", "Only the nearest neighbours are listed, so longer bonds may be left out.", "The remaining notes are on the crystal's structure and ground state.", "r²SCAN puts Cu's and Ag's filled d levels too high, so such a compound's gap is typically 0.6 to 1.1 eV too narrow, and can close."], "caution": "Some of these results are doubtful; see the notes after them.", "values": {"host_band_gap_eV": 2.83, "stable_charges": [0, -1], "further_charges_may_be_stable": true, "transition_levels": [{"charges": "0/-1", "above_valence_band_eV": 1.19, "below_conduction_band_eV": 1.64}]}, "structure": {"cell": {"a": 7.705, "b": 10.788, "c": 5.462, "beta": 135.1}, "sites": [["Cu", "2a", 0, 0, 0], ["Cu", "2b", 0, 0.2795, 0.5], ["Ga", "2a", 0, 0.5131, 0], ["Al", "2b", 0, 0.7711, 0.5], ["Se", "4c", 0.2442, 0.1417, 0.9971], ["S", "4c", 0.249, 0.8897, 0.5072]], "relaxed_in": "r²SCAN", "starting_structure": "a calculated one from the Materials Project"}, "ground_state": {"method": "r²SCAN", "program": "our DFT code", "energy_above_hull_meV_per_atom": 30, "magnetic_order": "none"}, "notes_on_the_results": {"notes": ["VASP then ran DD-RSH-CAM on two of the defect's structures and on the perfect cell, with the atoms held. Those are the states that were stable in r²SCAN or might become so, and the hybrid hasn't tested any other charge. The valence-band top is the perfect cell's highest level, moved by r²SCAN's step from its k-point to the true top, and the gap of 2.8 eV is DD-RSH-CAM's by our DFT code. DD-RSH-CAM's share of exact exchange falls from 100% at short range to 14% at long range, which is the inverse of the crystal's electronic permittivity, and is half way between at 0.4 Å. In our tests DD-RSH-CAM gives Cu₂O its measured gap, but makes those of CuCl, CuBr and CuI 0.5 to 0.8 eV too wide.", "As the Fermi level rises through the gap, the defect's charge goes from 0 to −1. (0/−1) lies 1.19 eV above the valence-band top and 1.64 eV below the conduction-band bottom. No positive state was found to be stable in the gap (but no starting structure put a second hole into the first one's distortion).", "Counting from the valence-band top, the study from r²SCAN's energies, in HSE06's gap of 2.2 eV, has (0/−1) at 0.45 eV. That puts (0/−1) 1.72 eV below HSE06's conduction-band bottom. That study's energy at a charge of 0 isn't plain r²SCAN's, whose self-interaction tends to spread a carrier. The trapped hole's energy is taken from its orbital, as calculated in the same structure without that carrier.", "At a charge of −1, it has 1 Al at 1.83 Å, 1 Ga at 1.89 Å and 2 Cu at 1.99 Å, where Se had 1 Al at 2.39 Å, 1 Ga at 2.40 Å and 2 Cu at 2.43 Å, and lies 0.3 Å off the site. At a charge of 0, with one unpaired electron and 88% of the atoms' spin on one Cu, it has 1 Al at 1.86 Å, 1 Ga at 1.92 Å and 2 Cu at 1.97 Å, where Se had 1 Al at 2.39 Å, 1 Ga at 2.40 Å and 2 Cu at 2.43 Å, and lies 0.3 Å off the site.", "At a charge of 0, DD-RSH-CAM leaves a force of 1.2 eV/Å, net of any in the perfect cell, on an atom, so that state might gain up to some tenths of an eV by relaxing. With self-interaction taken out, the study in r²SCAN traps a hole 0.45 eV from the valence-band top, at a charge of 0. Methods can differ by half an eV or more on such a carrier, even on one structure."]}, "run_times": {"this_property": ["Our DFT code, r²SCAN DFPT permittivity and Born charges with their ground state (8 atoms, 128 k-points, further k-points of its own for the field's response): 56 s on 16 vCPUs (AMD EPYC).", "Our DFT code, RPA@r²SCAN dielectric matrix at one q-point with its ground state (8 atoms, 4 k-points, 668 empty bands, 150 eV screening cutoff): 21 s on 16 vCPUs (AMD EPYC).", "Our DFT code, DD-RSH-CAM single point (8 atoms, 112 k-points): 2.1 min on 16 vCPUs (AMD EPYC).", "Our DFT code, DD-RSH-CAM's screened stand-in single point with band energies (8 atoms, 112 k-points, bands at 3 k-points): 1.8 min on 16 vCPUs (AMD EPYC).", "Our DFT code, r²SCAN single point (8 atoms, 75 k-points): 11 s on 4 vCPUs (Intel Xeon 6975P-C).", "Our DFT code, HSE06 single point with band energies (8 atoms, 112 k-points, bands at 3 k-points): 2.0 min on 16 vCPUs (AMD EPYC).", "Our DFT code, r²SCAN single point with band energies (8 atoms, 128 k-points, bands at 4 k-points): 14 s on 4 vCPUs (AMD EPYC).", "Our DFT code, r²SCAN DFPT Γ-point phonons, permittivity and Born charges with their ground state (8 atoms, 128 k-points, further k-points of its own for the field's response): 93 s on 16 vCPUs (AMD EPYC).", "pydefect, finite-size charge corrections, 12 runs: 2 to 3 s each on 4 vCPUs (AMD EPYC), summing to 33 s.", "Its runs, timed or not, include those on the perfect crystal, and the semilocal search for the defect's structures."]}}